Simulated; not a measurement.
{"formula": "Rh2PdSi2", "space_group": "P4/mbm", "property": "plasma frequency and Fermi velocity", "method": {"name": "r²SCAN", "program": "The DFT code and BoltzTraP2 26.3.1", "known_error": "In our tests on 28 metals, its plasma frequencies missed the measured ones by 13% in the median and were mostly too high, most of all in the magnets Fe and FeSn, at 1.7 and 2.6 times the measured."}, "notes": ["BoltzTraP2 interpolated the bands from 165 irreducible k-points. The sums over the Fermi surface are at 300 K, without spin–orbit coupling. The plasma frequency is Drude's, unscreened. All electrons are taken to have one mean free path λ, which isn't calculated. Correlations that make electrons heavier are left out."], "values": {"plasma_frequency_eV": 4.57, "rms_fermi_velocity_1e5_m_per_s": 5.32, "resistivity_times_mean_free_path_1e-16_ohm_m2": 13.5, "lowest_plasma_frequency_eV": 3.94, "highest_plasma_frequency_eV": 5.62, "resistivity_times_mean_free_path_along_best_axis_1e-16_ohm_m2": 9.41, "resistivity_times_mean_free_path_along_worst_axis_1e-16_ohm_m2": 17.3}, "structure": {"cell": {"a": 6.922, "c": 2.787}, "sites": [["Rh", "4g", 0.1439, 0.6439, 0], ["Pd", "2b", 0, 0, 0.5], ["Si", "4h", 0.348, 0.848, 0.5]], "relaxed_in": "r²SCAN", "starting_structure": "a calculated one from the Alexandria database"}, "ground_state": {"method": "r²SCAN", "program": "dft", "energy_above_hull_meV_per_atom": 58, "magnetic_order": "none"}, "notes_on_the_results": {"notes": ["The plasma frequency is 3.94 eV in the ab plane and 5.62 along c, with a root mean square of 4.57. On their own k-mesh, these sums have 0.38 states per eV and atom at the Fermi level.", "The resistivity times λ is 17.3 × 10⁻¹⁶ Ω m² in the ab plane and 9.41 along c, with a harmonic mean of 13.5."]}, "run_times": {"this_property": ["r²SCAN single point with band energies (10 atoms, 350 k-points, bands at 72 k-points): 15 s on 4 vCPUs (AMD EPYC).", "r²SCAN single point with band energies, 2 runs (10 atoms, 350 k-points): 8 s (bands at 165 k-points) and 10 s (bands at 320 k-points) on 16 vCPUs (AMD EPYC).", "BoltzTraP2, band interpolation and Boltzmann transport, 2 runs (10 atoms, 6 bands): 6 s (165 irreducible k-points) and 7 s (72 irreducible k-points) on 4 vCPUs (AMD EPYC).", "Together these used 6.7 vCPU-minutes."]}}